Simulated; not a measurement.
{"formula": "CaSnO3", "space_group": "Pnma", "property": "point defect", "of": {"defect": "Sb on Sn's site"}, "method": {"name": "DD-RSH-CAM supercell at one k-point, with the atoms held where r²SCAN left them after a search in PBEsol, and corrected for its size", "program": "VASP 6.6.1, with our DFT code for the band gap and the permittivities, and pydefect 0.10.1 for the correction", "known_error": "Seventeen donors' levels were 0.19 eV from measured ones on average, but the six deeper than 0.1 eV were 0.4 off and the worst 1.7."}, "notes": ["Charges from +1 to −1 were calculated, in a supercell of 80 atoms whose images lie 11.0 Å apart. There, at one mean-value k-point, away from Γ, VASP relaxed eight defect structures with PBEsol, and then, with r²SCAN, the best at each charge that the defect held. A relaxation stops, often at its first step in the second functional, once it is predicted to gain under 4 meV more in the first or 8 meV in the second, and that gain is counted. One that runs out of steps may have up to 50 meV left. The size correction (after Kumagai and Oba) uses a static permittivity of 14 to 21 by axis.", "VASP then ran DD-RSH-CAM on four of the defect's structures and on the perfect cell, with the atoms held. Those are the states that were stable in r²SCAN or might become so, and the hybrid hasn't tested any other charge. The valence-band top is the perfect cell's highest level, moved by r²SCAN's step from its k-point to the true top, and the gap of 5.5 eV is DD-RSH-CAM's by our DFT code. These values leave out spin–orbit coupling, which hardly changes the ground state's gap. DD-RSH-CAM's share of exact exchange falls from 100% at short range to 25% at long range, which is the inverse of the crystal's electronic permittivity, and is half way between at 0.3 Å.", "Only the nearest neighbours are listed, so longer bonds may be left out.", "The remaining notes are on the crystal's structure and ground state.", "The gap in r²SCAN is typically 20 to 30% too narrow, by our tests."], "caution": "Some of these results are doubtful; see the notes after them.", "structure": {"cell": {"a": 5.684, "b": 7.894, "c": 5.513}, "sites": [["Ca", "4c", 0.0533, 0.25, 0.4859], ["Sn", "4a", 0, 0, 0], ["O", "4c", 0.4614, 0.25, 0.6036], ["O", "8d", 0.2013, 0.5543, 0.6979]], "relaxed_in": "r²SCAN", "starting_structure": "a measured one from the Crystallography Open Database"}, "values": {"host_band_gap_eV": 5.49, "stable_charges": [1, 0], "further_charges_may_be_stable": true, "transition_levels": [{"charges": "+1/0", "above_valence_band_eV": 5.47, "below_conduction_band_eV": 0.02, "kind": "shallow donor"}]}, "ground_state": {"method": "r²SCAN", "program": "our DFT code", "energy_above_hull_meV_per_atom": 0, "magnetic_order": "none"}, "notes_on_the_results": {"notes": ["As the Fermi level rises through the gap, the defect's charge goes from +1 to 0. (+1/0) is shallow: no deeper state of its electron was found, and a hydrogen-like model with a calculated band mass of 0.41 free-electron masses binds it by roughly 0.022 eV. No negative state was found to be stable in the gap (but no starting structure put a second electron into the first one's distortion).", "Counting from the valence-band top, the study from r²SCAN's energies, in HSE06's gap of 4.2 eV, has (+1/0) at 3.92 eV. That puts (+1/0) 0.27 eV below HSE06's conduction-band bottom. That study's energy at a charge of 0 isn't plain r²SCAN's, whose self-interaction tends to spread a carrier. The trapped electron's energy is taken from its orbital, as calculated in the same structure without that carrier. Not all of that study's levels are settled.", "At a charge of +1, it has 6 O at 2.00 Å, where Sn had 6 O at 2.06 Å.", "These further numbers aren't settled. Another state at a charge of 0 isn't counted, since a carrier has a wide orbital, which in so small a cell gains too much by exchange with itself. If it is counted, then by DD-RSH-CAM's own states, at +1, 0 and −1, (+1/0) lies 0.08 eV inside the conduction band. The energy of so spread an electron depends on the cell. At its one k-point, the perfect crystal's lowest empty level lies 0.73 eV above the conduction-band bottom, and the electron gains up to 0.45 eV by exchange with itself.", "A shallow level's depth isn't the hybrid's own, since the model takes its mass and permittivity from the study in r²SCAN. In our tests on nine oxides of Zn, Cd or main-group metals, DD-RSH-CAM's gap was always wider than the measured one, by 0.7 eV on average. So this gap may be too wide, and levels may lie nearer one edge or both than is given."]}, "run_times": {"this_property": ["Our DFT code, r²SCAN DFPT permittivity and Born charges with their ground state (20 atoms, 36 k-points, further k-points of its own for the field's response): 19 s on 16 vCPUs (AMD EPYC).", "Our DFT code, RPA@r²SCAN dielectric matrix at one q-point with its ground state (20 atoms, 2 k-points, 1,032 empty bands, 150 eV screening cutoff): 15 s on 16 vCPUs (AMD EPYC).", "Our DFT code, DD-RSH-CAM single point (20 atoms, 24 k-points): 42 s on 16 vCPUs (AMD EPYC).", "Our DFT code, DD-RSH-CAM's screened stand-in single point with band energies (20 atoms, 24 k-points, bands at 3 k-points): 63 s on 16 vCPUs (AMD EPYC).", "Our DFT code, r²SCAN single point (20 atoms, 36 k-points): 11 s on 4 vCPUs (AMD EPYC).", "Our DFT code, HSE06 single point with band energies (20 atoms, 24 k-points, bands at 3 k-points): 56 s on 16 vCPUs (AMD EPYC).", "Our DFT code, r²SCAN single point with band energies (20 atoms, 90 k-points, bands at 4 k-points): 15 s on 4 vCPUs (AMD EPYC).", "Our DFT code, r²SCAN DFPT Γ-point phonons, permittivity and Born charges with their ground state (20 atoms, 36 k-points, further k-points of its own for the field's response): 36 s on 16 vCPUs (AMD EPYC).", "pydefect, finite-size charge corrections, 14 runs: 2 to 3 s each on 4 vCPUs (AMD EPYC), summing to 30 s.", "Its runs, timed or not, include those on the perfect crystal, and the semilocal search for the defect's structures."]}}